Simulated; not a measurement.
{"formula": "Ca5AsN5", "space_group": "Pbcm", "property": "relaxed structure and formation energy", "method": {"name": "r²SCAN", "program": "dft", "known_error": "On compounds other than oxides and halides in our tests, it missed measured formation enthalpies by 0.06 eV per atom and volumes by 1.6% on average. Its competing phases and elements may have used any of our builds. Put on one zero, their energies agreed within 0.13 meV per atom in nine of ten, but about one magnetic run in fifty ended in another state."}, "notes": ["A learned potential took the relaxation's first steps, and DFT finished it. No distortion of lower symmetry was looked for, except any that an order of spins or orbitals brings, so the crystal may be unstable against one.", "The hull is built from a list of measured and predicted phases of these elements, in the same method. Most of those were relaxed by a learned potential and then loosely by DFT, which in a few left the potential's cell as it was.", "A label such as Ca1 counts that element's sites, in the structure's order.", "The formation energy is relative to fcc Ca, black As (not its usual form) and N₂ molecules.", "Our list of phases has no other structure of this formula, so none was compared.", "The gap in r²SCAN is typically 20 to 30% too narrow, by our tests."], "structure": {"cell": {"a": 5.985, "b": 16.571, "c": 6.775}, "sites": [["Ca", "4c", 0.0429, 0.25, 0], ["Ca", "4d", 0.1864, 0.0798, 0.25], ["Ca", "4d", 0.4913, 0.7344, 0.25], ["Ca", "8e", 0.2916, 0.5751, 0.0086], ["As", "4d", 0.2927, 0.4072, 0.25], ["N", "4d", 0.0105, 0.4458, 0.25], ["N", "4d", 0.1352, 0.6744, 0.25], ["N", "4d", 0.4877, 0.4917, 0.25], ["N", "8e", 0.3603, 0.1554, 0.5333]], "relaxed_in": "r²SCAN", "before_relaxation": {"source": "a guess, made by putting other elements into another crystal's structure, and relaxing or resizing it with learned potentials", "space_group": "Pbcm", "cell": {"a": 5.98, "b": 16.606, "c": 6.786}, "sites": [["Ca", "4c", 0.0381, 0.25, 0], ["Ca", "4d", 0.185, 0.0793, 0.25], ["Ca", "4d", 0.4962, 0.7345, 0.25], ["Ca", "8e", 0.2925, 0.5754, 0.0085], ["As", "4d", 0.2887, 0.4076, 0.25], ["N", "4d", 0.0069, 0.4469, 0.25], ["N", "4d", 0.1399, 0.675, 0.25], ["N", "4d", 0.4857, 0.4912, 0.25], ["N", "8e", 0.3563, 0.1552, 0.5344]]}}, "values": {"formation_energy_eV_per_atom": -0.95, "energy_above_hull_meV_per_atom": 0, "cohesive_energy_eV_per_atom": 4.33, "band_gap_eV": 2.27, "gap_is_direct": true, "least_direct_gap_eV": 2.27, "density_g_per_cm3": 3.41, "volume_Å3_per_atom": 15.27, "magnetic_order": "none", "dimensions_of_bonding": 3, "is_polar": false, "nearest_neighbours_Å": {"As–N": 1.81, "Ca–N": 2.35}, "neighbours": {"Ca1": "4 N (2 at 2.36 and 2 at 2.47 Å) [CaN₄, with angles of 80, 94, 126 and 128°]", "Ca2": "5 N at 2.44 to 2.52 Å [distorted CaN₅ trigonal bipyramid]", "Ca3": "5 N (1 at 2.35, 2 at 2.49 and 2 at 2.51 Å)", "Ca4": "6 N (5 at 2.44 to 2.54 and 1 at 3.18 Å) and 1 Ca at 3.17 Å", "As": "4 N (1 at 1.81, 1 at 1.82 and 2 at 1.84 Å) [AsN₄ tetrahedron, angles 106 to 114°]", "N1": "1 As at 1.81 Å and 5 Ca (1 at 2.51, 2 at 2.54 and 2 at 3.18 Å)", "N2": "6 Ca at 2.35 to 2.50 Å", "N3 and N4": "1 As at 1.82 to 1.84 Å and 5 Ca at 2.44 to 2.52 Å"}, "shortest_distances_of_other_pairs_Å": {"Ca–As": 3.06}, "lowest_mixture_of_other_formulas": [{"formula": "CaN2", "space_group": "I4/mmm", "share_of_atoms": 0.545, "formation_energy_eV_per_atom": -0.648, "structure_is_from": "the Materials Project"}, {"formula": "Ca3AsN", "space_group": "Pnma", "share_of_atoms": 0.455, "formation_energy_eV_per_atom": -1.296, "structure_is_from": "the Materials Project"}], "energy_above_that_mixture_meV_per_atom": -8}, "notes_on_the_results": {"notes": ["Through its 4 to 6 N, each Ca shares a face with 0 to 1 Ca, edges with 4 to 9 Ca and 0 to 2 As, and corners with 3 to 10 Ca (Ca–N–Ca 92 to 172°) and 1 to 4 As. Through its 4 N, As shares edges with 5 Ca, and corners with 10 Ca.", "The relaxed crystal is itself among the listed phases, one built by analogy with a form of Ca₅VN₅.", "No moments survive from a start with parallel spins.", "The band gap is direct, at Γ."]}, "run_times": {"relaxation_and_ground_state": ["The learned potential PET-MAD, first guess at the structure, which DFT may not use (44 atoms): 12 s on 4 vCPUs (AMD EPYC).", "r²SCAN single point, 2 runs (44 atoms): 20 s (60 k-points) and 23 s (18 k-points, spin-polarised) on 16 vCPUs (AMD EPYC).", "r²SCAN relaxation (44 atoms, 18 k-points, 6 steps): 22 s on 16 vCPUs (AMD EPYC).", "r²SCAN single point with band energies, 2 runs (44 atoms, 18 k-points): 14 s (bands at 11 k-points) and 24 s (bands at 36 k-points) on 16 vCPUs (AMD EPYC).", "Together these used 28 vCPU-minutes."]}}